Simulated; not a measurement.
{"formula": "Ti2Zn3Ga3", "space_group": "Pmmm", "property": "orbital make-up of the electronic states", "method": {"name": "r²SCAN, with Löwdin's projections of the states", "program": "our DFT code", "known_error": "In our tests on 61 crystals, our DFT code and VASP agreed within 0.05 eV on a centre and 1 point on a share nine times in ten, but another choice of orbitals often changes a share by 10 to 60% of itself, and typically moves a centre by 0.1 eV, or by 0.3 for an early metal's d and 0.7 for a metal's p."}, "notes": ["Our DFT code projects the states on free atoms' orbitals, made orthogonal by Löwdin's method, and our own script averages over energy, so counts and shares are approximate.", "A shell's centre is the mean energy of the middle 80% of its filled states, over all its element's atoms, and its marks are the means around their 10% and 90% points. Its count includes its share of the bonds, so a formally empty shell has one too.", "In our tests against measurement (in arXiv:1505.05245 and arXiv:2007.11150), r²SCAN put the d states of Zn and Cd 1.6 to 3.2 eV too high.", "Energies are from the Fermi level, and states are counted down to −17 eV. A shell may have gaps between its marks, so its centre is a mean and needn't be a level. Weight in a distant band can pull a mark far out, and the centre too.", "Densities of states are of both spins, and are converged to about 5%, except beside narrow peaks and in dips. Those at the Fermi level are averaged over about 0.1 eV, so beside a steep edge they take in its tail.", "The rest of the states lies in shells that aren't named, such as most elements' outer s, or in no orbital, as between the atoms. Most metals' empty p shells aren't projected on, so their neighbours' counts and shares take in part of that weight."], "values": {"filled_shells": {"Ti 3d": {"electrons_per_atom": 3.3, "centre_eV": -1.74, "lower_mark_eV": -5.3, "upper_mark_eV": -0.4}, "Zn 3d": {"electrons_per_atom": 9.9, "centre_eV": -7.68, "lower_mark_eV": -8.1, "upper_mark_eV": -7.2}, "Ga 4s": {"electrons_per_atom": 1.2, "centre_eV": -6.99, "lower_mark_eV": -10.1, "upper_mark_eV": -3.0}, "Ga 4p": {"electrons_per_atom": 2.7, "centre_eV": -3.81, "lower_mark_eV": -8.4, "upper_mark_eV": -1.1}}, "states_at_the_fermi_level_per_eV_per_atom": 0.31, "mean_states_per_eV_per_atom_in_ranges_from_the_fermi_level": {"−1.5 to 0 eV": 0.47, "−0.3 to 0 eV": 0.32, "0 to 0.3 eV": 0.31, "0 to 1.5 eV": 0.45}, "shares_at_the_fermi_level_percent": {"Ti 3d": 71, "Ga 4p": 15, "Zn 3d": 1, "Ga 4s": 1, "the rest": 11}, "states_at_the_fermi_level_per_eV_per_atom_of_its_element": {"Ti 3d": 0.88, "Zn 3d": 0.011, "Ga 4s": 0.01, "Ga 4p": 0.13}}, "structure": {"cell": {"a": 3.888, "b": 3.94, "c": 7.694}, "sites": [["Ti", "2q", 0, 0, 0.2543], ["Zn", "1e", 0, 0.5, 0], ["Zn", "2t", 0.5, 0.5, 0.243], ["Ga", "1b", 0.5, 0, 0], ["Ga", "1d", 0.5, 0, 0.5], ["Ga", "1g", 0, 0.5, 0.5]], "relaxed_in": "r²SCAN", "starting_structure": "a calculated one from the Open Quantum Materials Database"}, "ground_state": {"method": "r²SCAN", "program": "our DFT code", "energy_above_hull_meV_per_atom": 0, "magnetic_order": "none"}, "notes_on_the_results": {"notes": ["Within 1.5 eV of the Fermi level the density of states, per eV and atom and averaged over about 0.1 eV, is highest (1.17) at the upper end of that range. Within 1.5 eV of the Fermi level it is lowest (0.21) at +0.65 eV."]}, "run_times": {"this_property": ["Our DFT code, r²SCAN single point with density of states (8 atoms, 405 k-points, 2,601-point k-mesh for the density of states): 29 s on 16 vCPUs (AMD EPYC)."]}}